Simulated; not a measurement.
{"formula": "MoC", "space_group": "P-6m2", "property": "orbital make-up of the electronic states", "method": {"name": "r²SCAN, with Löwdin's projections of the states", "program": "our DFT code", "known_error": "In our tests on 61 crystals, our DFT code and VASP agreed within 0.05 eV on a centre and 1 point on a share nine times in ten, but another choice of orbitals often changes a share by 10 to 60% of itself, and typically moves a centre by 0.1 eV, or by 0.3 for an early metal's d and 0.7 for a metal's p."}, "notes": ["Our DFT code projects the states on free atoms' orbitals, made orthogonal by Löwdin's method, and our own script averages over energy, so counts and shares are approximate.", "A shell's centre is the mean energy of the middle 80% of its filled states, over all its element's atoms, and its marks are the means around their 10% and 90% points. Its count includes its share of the bonds, so a formally empty shell has one too.", "Energies are from the Fermi level, and states are counted down to −17 eV. A shell may have gaps between its marks, so its centre is a mean and needn't be a level. Weight in a distant band can pull a mark far out, and the centre too.", "Densities of states are of both spins, and are converged to about 5%, except beside narrow peaks and in dips. Those at the Fermi level are averaged over about 0.1 eV, so beside a steep edge they take in its tail.", "The rest of the states lies in shells that aren't named, such as most elements' outer s, or in no orbital, as between the atoms. Most metals' empty p shells aren't projected on, so their neighbours' counts and shares take in part of that weight."], "values": {"filled_shells": {"Mo 4d": {"electrons_per_atom": 4.9, "centre_eV": -3.48, "lower_mark_eV": null, "upper_mark_eV": -0.9}, "C 2p": {"electrons_per_atom": 3.2, "centre_eV": -3.83, "lower_mark_eV": -6.2, "upper_mark_eV": -1.4}}, "states_at_the_fermi_level_per_eV_per_atom": 0.19, "mean_states_per_eV_per_atom_in_ranges_from_the_fermi_level": {"−1.5 to 0 eV": 0.53, "−0.3 to 0 eV": 0.22, "0 to 0.3 eV": 0.18, "0 to 1.5 eV": 0.22}, "shares_at_the_fermi_level_percent": {"Mo 4d": 74, "C 2p": 20, "the rest": 6}, "states_at_the_fermi_level_per_eV_per_atom_of_its_element": {"Mo 4d": 0.28, "C 2p": 0.078}}, "structure": {"cell": {"a": 2.911, "c": 2.817}, "sites": [["Mo", "1a", 0, 0, 0], ["C", "1d", "1/3", "2/3", 0.5]], "relaxed_in": "r²SCAN", "starting_structure": "a calculated one from the Materials Project"}, "ground_state": {"method": "r²SCAN", "program": "our DFT code", "energy_above_hull_meV_per_atom": 0, "magnetic_order": "none"}, "notes_on_the_results": {"notes": ["Part of Mo 4d lies far down, among the s bands, which pull its lower mark down to −8.8 eV, so that isn't given as a value.", "Within 1.5 eV of the Fermi level the density of states, per eV and atom and averaged over about 0.1 eV, is highest (0.95) at −1.45 eV. It stays above half of that from −1.73 to −0.63 eV. Within 1.5 eV of the Fermi level it is lowest (0.15) at +0.55 eV."]}, "run_times": {"this_property": ["Our DFT code, r²SCAN single point with density of states (2 atoms, 2,548 k-points, 15,548-point k-mesh for the density of states): 8 s on 4 vCPUs (AMD EPYC)."]}}